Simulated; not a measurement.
{"formula": "Mn4ZnSnC2", "space_group": "P-6m2", "property": "altermagnetism and spin splitting", "method": {"name": "r²SCAN", "program": "dft", "known_error": "Its classing of a given order agreed with a second analysis for all 137 antiferromagnets in our tests, so it is as sure as the calculated order and structure."}, "notes": ["The values leave out spin–orbit coupling.", "The remaining notes are on the crystal's structure and ground state.", "r²SCAN puts grey tin, the reference for Sn, about 0.1 eV per atom too far below white tin, the metal (against the real difference in Mehl et al., arXiv:2010.07168). So a metal's formation energy can be about 0.1 eV too high for each Sn atom, as our fit to measured intermetallics also finds, with a wide scatter. That changes its energy above the hull only where elemental Sn is a competing phase.", "r²SCAN can give a metal moments that are too large, or that the real one lacks, and can choose the wrong order."], "structure": {"cell": {"a": 2.983, "c": 12.966}, "sites": [["Mn", "2g", 0, 0, 0.32], ["Mn", "2h", "1/3", "2/3", 0.1611], ["Zn", "1a", 0, 0, 0], ["Sn", "1d", "1/3", "2/3", 0.5], ["C", "2i", "2/3", "1/3", 0.2387]], "relaxed_in": "r²SCAN", "starting_structure": "a calculated one from the Open Quantum Materials Database"}, "values": {"is_altermagnet": false, "largest_spin_moment_within_a_sphere_μB": 2.65, "best_other_order_less_best_altermagnet_meV_per_magnetic_atom": -30}, "ground_state": {"method": "r²SCAN", "program": "dft", "energy_above_hull_meV_per_atom": 102, "magnetic_order": "antiferromagnetic"}, "notes_on_the_results": {"notes": ["In the calculated order, spins are parallel out to 4.01 Å, and opposed in all of the Mn2–Mn2 pairs at 4.18 Å and in none of the Mn1–Mn1 pairs at 4.67 Å. An element's sites are numbered as they come in the structure. The real crystal's pattern can be another.", "It isn't an altermagnet, since a translation takes one spin's atoms to the other's, which makes the two spins' bands the same at every k-point. Of the orders that were searched, the best altermagnet lies 30 meV per Mn higher. That compares the best order of each sort on the structure and k-points of the search's rougher runs, and so leaves out what each gains by relaxing. The two oppose about the same shares of the near pairs of spins, so a list of orders by those shares may show them as one."]}}